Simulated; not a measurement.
{"formula": "Cs3NaCu2Cl6", "space_group": "P-3m1", "property": "Bader charges", "method": {"name": "r²SCAN+rVV10, with Bader's analysis of the density", "program": "our DFT code", "known_error": "In our tests on over 100 crystals, our DFT code's and VASP's mean charges of an element differed by 0.01 e in the median, and by about 0.3 e at most, in perchlorates, where our DFT code's match a calculation with all the electrons."}, "notes": ["A Bader charge is not an oxidation state: in a salt it's usually smaller, and in an alloy it also counts how the atoms share the space.", "Our own script averages the atoms' charges, and gives any maximum of the density on a bond between two like atoms of a non-metal or metalloid to those atoms.", "The remaining notes are on the crystal's structure and ground state.", "r²SCAN binds monovalent Cu in halides too weakly against divalent Cu and the metal, by 0.3 to 0.5 eV for each Cu atom in our tests against measurement. So it makes the real CuCl, CuBr and CuI unstable, and halides with less Cu too stable.", "r²SCAN+rVV10 puts Cu's and Ag's filled d levels too high, so such a compound's gap is typically 1 to 2 eV too narrow, and can close."], "values": {"mean_charges_e": {"Cs": 0.87, "Na": 0.88, "Cu": 0.56, "Cl": -0.77}, "mean_basin_volumes_Å3": {"Cs": 39.1, "Na": 8.9, "Cu": 17.5, "Cl": 34.2}}, "structure": {"cell": {"a": 7.473, "c": 8.772}, "sites": [["Cs", "1a", 0, 0, 0], ["Cs", "2d", "1/3", "2/3", 0.336], ["Na", "1b", 0, 0, 0.5], ["Cu", "2d", "1/3", "2/3", 0.7151], ["Cl", "6i", 0.1638, 0.8362, 0.6993]], "relaxed_in": "r²SCAN+rVV10", "starting_structure": "a calculated one from the Alexandria database"}, "ground_state": {"method": "r²SCAN+rVV10", "program": "our DFT code", "energy_above_hull_meV_per_atom": 96, "magnetic_order": "none"}, "repeats": [{"of": "Bader's analysis", "report": ["The program critic2 divided VASP's r²SCAN+rVV10 density of our DFT code's structure among the atoms by Bader's method.", "Bader charges, in e, as each element's mean: Cs +0.87, Na +0.87, Cu +0.55 and Cl −0.76."]}], "notes_on_the_results": {"notes": ["The basins leave out 14% of the cell, where the density is under 0.001 electrons per bohr³."]}, "run_times": {"this_property": ["Our DFT code, r²SCAN+rVV10 single point with Bader charges (12 atoms, 5×5×5 k-mesh): 44 s on 4 vCPUs (Intel Xeon)."]}}